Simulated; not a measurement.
{"formula": "Ba2YBiO6", "space_group": "C2/m", "property": "electronic permittivity and Born charges", "method": {"name": "HSE06 perturbation theory, with the ions held, on the structure from r²SCAN", "program": "dft", "known_error": "In our tests of HSE06 on 19 crystals without moments, the electronic permittivity was typically 2% from the measured one, and at worst 35% too low."}, "notes": ["The indices and the reflectance, at normal incidence, hold well below the gap and above the vibrations, and the polarisability is by Clausius and Mossotti's relation. A single permittivity is a mean over directions, and the single index and the reflectance follow from the mean electronic permittivity. The principal indices are listed lowest first, and the birefringence is their spread.", "Tensors have x along a and y in the plane of a and b, and a Born tensor is that of the atom at its site's listed position, with a row for each direction of the field. An element's sites are numbered in the structure's order.", "The structure's stability wasn't tested in HSE06.", "The values leave out spin–orbit coupling.", "The remaining notes are on the crystal's structure and ground state.", "The gap in r²SCAN is typically 20 to 30% too narrow, by our tests."], "values": {"electronic_permittivity": 4.11, "refractive_index": 2.03, "principal_refractive_indices": [2.023, 2.024, 2.037], "birefringence": 0.014, "reflectance_below_the_gap": 0.115, "electronic_polarisability_Å3_per_formula_unit": 19.3, "electronic_permittivity_tensor": [[4.11, 0, -0.03], [0, 4.1, 0], [-0.03, 0, 4.13]], "born_charges_e": [{"site": "Ba", "mean": 2.69, "tensor": [[2.68, 0, -0.03], [0, 2.67, 0], [-0.11, 0, 2.73]]}, {"site": "Y", "mean": 4.45, "tensor": [[4.42, 0, -0.3], [0, 4.41, 0], [0.25, 0, 4.51]]}, {"site": "Bi", "mean": 4.88, "tensor": [[4.91, 0, 0.1], [0, 4.88, 0], [-0.11, 0, 4.86]]}, {"site": "O1", "mean": -2.45, "tensor": [[-2.92, 0, -0.66], [0, -1.89, 0], [-0.7, 0, -2.55]]}, {"site": "O2", "mean": -2.45, "tensor": [[-2.22, 0.46, 0.39], [0.45, -2.71, -0.61], [0.37, -0.58, -2.43]]}]}, "structure": {"cell": {"a": 10.509, "b": 6.069, "c": 6.102, "beta": 125.39}, "sites": [["Ba", "4i", 0.2494, 0, 0.7468], ["Y", "2a", 0, 0, 0], ["Bi", "2d", 0, 0.5, 0.5], ["O", "4i", 0.2578, 0, 0.2054], ["O", "8j", 0.0277, 0.2566, 0.286]], "relaxed_in": "r²SCAN", "starting_structure": "a guess, made by putting other elements into another crystal's structure, and relaxing or resizing it with learned potentials"}, "ground_state": {"method": "r²SCAN", "program": "dft", "energy_above_hull_meV_per_atom": 0, "magnetic_order": "none"}, "run_times": {"this_property": ["HSE06 single point (10 atoms, 3×3×3 k-mesh): 9 s on 16 vCPUs (Intel Xeon).", "HSE06 DFPT permittivity and Born charges with their ground state (10 atoms, 3×3×3 k-mesh, further k-points of its own for the field's response): 81 s on 16 vCPUs (Intel Xeon).", "Together these used 24 vCPU-minutes."]}}